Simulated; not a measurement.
{"formula": "K2BaCdAs2", "space_group": "Pmc2_1", "property": "band gap", "method": {"name": "HSE06, without phonons or spin–orbit coupling, but for the values that name the coupling", "program": "dft", "known_error": "In our tests on 27 semiconductors to which it gave under 1 eV, HSE06 missed the measured gap by 0.2 eV on average."}, "notes": ["Coordinates of k are in the reciprocal axes of the conventional cell."], "structure": {"cell": {"a": 4.768, "b": 9.362, "c": 8.092}, "sites": [["K", "2a", 0, 0.1631, 0], ["K", "2b", 0.5, 0.0751, 0.3272], ["Ba", "2a", 0, 0.4433, 0.3504], ["Cd", "2b", 0.5, 0.3183, 0.6932], ["As", "2a", 0, 0.1772, 0.608], ["As", "2b", 0.5, 0.3903, 0.0553]], "relaxed_in": "r²SCAN+rVV10", "starting_structure": "a calculated one, made by putting other elements into a structure from the Materials Project or the Crystallography Open Database and relaxing it with the learned potential PET-OMat"}, "values": {"band_gap_eV": 0.76, "gap_type": "indirect, but nearly direct", "valence_top_at": "zone-boundary point k = (0, 0.5, 0)", "conduction_bottom_at": "Γ", "least_direct_gap_eV": 0.79, "least_direct_gap_at": "Γ", "band_gap_with_spin_orbit_eV": 0.73}, "ground_state": {"method": "r²SCAN+rVV10", "program": "dft", "energy_above_hull_meV_per_atom": 0, "band_gap_eV": 0.49, "magnetic_order": "none"}, "notes_on_the_results": {"notes": ["The gap with spin–orbit coupling is HSE06's, less the 0.03 eV that the coupling takes from the gap in r²SCAN on this structure."]}, "run_times": {"this_property": ["HSE06 single point with band energies (12 atoms, 54 k-points, bands at 5 k-points): 42 s on 16 vCPUs (Intel Xeon).", "r²SCAN single point, 2 runs (12 atoms): 21 s (45 k-points) and 41 s (108 k-points) on 4 vCPUs (Intel Xeon).", "r²SCAN single point with band energies (12 atoms, 60 k-points, bands at 88 k-points): 25 s on 16 vCPUs (Intel Xeon).", "r²SCAN single point with band energies (12 atoms, 60 k-points, bands at 8 k-points): 30 s on 4 vCPUs (Intel Xeon).", "r²SCAN+SOC single point with band energies (12 atoms, 54 k-points, with a search for the band edges over many further k-points): 95 s on 16 vCPUs (Intel Xeon).", "Together these used 49 vCPU-minutes.", "Of these, the runs added for a study of the band edges with spin–orbit coupling (methods run: r²SCAN, r²SCAN+SOC) used 38 vCPU-minutes.", "A calculation may also rest on runs that weren't added for it."]}}